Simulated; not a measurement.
{"formula": "Cs2AgBiBr6", "space_group": "Fm-3m", "property": "infrared spectrum", "method": {"name": "r²SCAN+rVV10, from the harmonic vibrations at Γ and the Born charges, with the response to a field in r²SCAN", "program": "dft", "known_error": "In our tests of r²SCAN on 200 measured infrared and Raman lines of 41 crystals, half of the frequencies were within 1.6% and nine in ten within 7%, soft ones worst, but no intensity was compared with a measurement."}, "notes": ["By symmetry, the optical modes are A1g + Eg + 2T2g, seen in Raman spectra alone; 4T1u, seen in infrared spectra alone; and T1g + T2u, seen in neither.", "Only a few kinds of bond are examined in naming a mode's motion, so it may also stretch others.", "The lines are at their harmonic, transverse frequencies, and a negative one is imaginary. Stability away from Γ wasn't calculated. Intensities are areas, averaged over directions and for a mole of the formula as it's written. A relative one has the largest as 100, and is null where symmetry forbids the line. Only the main shares of the kinetic energy are given.", "The values leave out spin–orbit coupling.", "The remaining notes are on the crystal's structure and ground state.", "r²SCAN+rVV10 puts Cu's and Ag's filled d levels too high, so such a compound's gap is typically 1 to 2 eV too narrow, and can close.", "With spin–orbit coupling a gap in r²SCAN+rVV10 is usually too narrow, so it needn't be nearer the real one than the gap without."], "caution": "Some of these results are doubtful; see the notes after them.", "values": {"infrared_active_lines": 4, "strongest_line_cm-1": 149, "its_intensity_km_per_mol": 1000, "total_intensity_km_per_mol": 1255, "highest_polar_longitudinal_frequency_cm-1": 183, "lines": [{"frequency_cm-1": -15, "symmetry": "T1g", "relative_intensity": null, "raman_active": false, "kinetic_energy": "Br 100%"}, {"frequency_cm-1": 38, "symmetry": "T2g", "relative_intensity": null, "raman_active": true, "kinetic_energy": "Cs 99%"}, {"frequency_cm-1": 38, "symmetry": "T1u", "relative_intensity": 4, "raman_active": false, "kinetic_energy": "Cs 69%"}, {"frequency_cm-1": 46, "symmetry": "T2u", "relative_intensity": null, "raman_active": false, "kinetic_energy": "Br 100%"}, {"frequency_cm-1": 55, "symmetry": "T1u", "relative_intensity": 21, "raman_active": false, "kinetic_energy": "Br 67%, Ag 19%"}, {"frequency_cm-1": 71, "symmetry": "T2g", "relative_intensity": null, "raman_active": true, "kinetic_energy": "Br 99%"}, {"frequency_cm-1": 103, "symmetry": "T1u", "relative_intensity": 0, "raman_active": false, "kinetic_energy": "Ag 58%, Bi 36%", "motion": "stretches Ag–Br"}, {"frequency_cm-1": 141, "symmetry": "Eg", "relative_intensity": null, "raman_active": true, "kinetic_energy": "Br 100%", "motion": "stretches Bi–Br and Ag–Br"}, {"frequency_cm-1": 149, "symmetry": "T1u", "relative_intensity": 100, "raman_active": false, "kinetic_energy": "Br 73%, Bi 25%", "motion": "stretches Bi–Br"}, {"frequency_cm-1": 182, "symmetry": "A1g", "relative_intensity": null, "raman_active": true, "kinetic_energy": "Br 100%", "motion": "stretches Bi–Br and Ag–Br"}]}, "structure": {"cell": {"a": 11.236}, "sites": [["Cs", "8c", 0.25, 0.25, 0.25], ["Ag", "4a", 0, 0, 0], ["Bi", "4b", 0.5, 0.5, 0.5], ["Br", "24e", 0.2472, 0, 0]], "relaxed_in": "r²SCAN+rVV10", "starting_structure": "a calculated one from the Materials Project"}, "measured": ["The measured highest Raman-active phonon that isn't an LO mode is 177 cm⁻¹, by Raman spectroscopy, on a single crystal (Pistor et al., Scripta Materialia, 2020).", "A measured frequency includes anharmonicity, which a harmonic one leaves out, and a mode that the measurement doesn't see can lie higher."], "ground_state": {"method": "r²SCAN+rVV10", "program": "dft", "energy_above_hull_meV_per_atom": 0, "magnetic_order": "none"}, "notes_on_the_results": {"notes": ["The Born charges, as means over directions and each element's atoms, are 1.32 for Cs, 1.73 for Ag, 4.82 for Bi and −1.53 for Br. A line's dipole needn't follow from the mean Born charges, since their principal values run from −3.06 to −0.77 for Br. A flat surface's strongest phonon polariton, at which the permittivity is −1, lies at 177 cm⁻¹.", "The lowest vibration at Γ, at 15i cm⁻¹, is too near zero to tell whether the crystal would distort."]}, "run_times": {"this_property": ["r²SCAN+rVV10 finite-difference Γ-point phonons with their ground state (10 atoms, 4×4×4 k-mesh): 26 s on 16 vCPUs (Intel Xeon).", "r²SCAN DFPT permittivity and Born charges with their ground state (10 atoms, 4×4×4 k-mesh, further k-points of its own for the field's response): 14 s on 16 vCPUs (AMD EPYC).", "Together these used 11 vCPU-minutes."]}}